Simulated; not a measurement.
{"series": "Knocking atoms off a rearranged form of amorphous Al₂O₃ with OH, then modified (OH replaced by F: 6 in the cell, or 5.4 per nm²), along the normal", "what_changes": "the kicked atoms", "about": "These values are gathered from the members' own records, and the series may have further members that aren't given here. A pair of members is compared in the methods that have both. The methods disagree on it if two put it in opposite orders, each by more than any stated margin, and it's otherwise too close to tell if one is within that margin. Signs are counted likewise. A percentage is null where the mean size is within the margin. Agreement between methods doesn't show that they're right.", "quantities": [{"quantity": "the least kick that takes it off, in eV", "methods_and_checks": ["Molecular dynamics in r²SCAN in VASP, on few k-points, with each threshold found to within 3%. Where surfaces are compared, each has one site, chosen for its few bonds to the host, and beside a foreign atom if any is. It needn't be the easiest site. A group's atoms all get the same velocity, and the threshold for a recoil of just one of them could be quite different. A sample was searched again in other functionals. Three thresholds in r²SCAN were checked against electron-beam damage. A threshold's largest part is the energy to free an atom, which was checked by 24 elements' cohesive energies, without zero-point or spin–orbit terms. In r²SCAN those are a mean of 0.36 eV (6%) off, and the differences between elements 0.51 eV (25%), of which 94% have the right sign. The three thresholds meet the marks that were set beforehand, and those differences miss theirs, of 20%. Neither check has a surface of this sort, so it's unchecked."], "members": [{"member": "AlF from atom 79, with 4 bonds to F and O", "note": "AlF₃ leaves. After a weaker kick it comes back while moving fast sideways, and might then bounce off.", "r²SCAN": 11.8}, {"member": "AlF from atom 81, with 4 bonds to Al and O", "note": "AlFO leaves.", "r²SCAN": 20.9}]}, {"quantity": "the frozen removal energy, in eV", "methods_and_checks": ["In VASP, on few k-points. The energy to take the kicked atoms far away with every atom frozen, theirs and the slab's, as single points on the r²SCAN structure. The slab and the free atoms are each neutral, and each the lowest that a few starting spins led to. The other methods start from r²SCAN's electronic states, and only rVV10 has long-range dispersion. Nothing relaxes, so it's more than a desorption energy. It can't be measured."], "members": [{"member": "AlF from atom 79, with 4 bonds to F and O", "r²SCAN": 12.76, "r²SCAN+rVV10": 12.99, "PBEsol": 12.01, "RPBE": 10.47, "HSE06": 12.84}, {"member": "AlF from atom 81, with 4 bonds to Al and O", "r²SCAN": 11.47, "r²SCAN+rVV10": 11.72, "PBEsol": 11.16, "RPBE": 9.51, "HSE06": 11.25}], "agreement": {"margin": 0.1, "all methods": {"on_each_member's_sign": {"agree": 2, "disagree": 0}, "on_each_pair's_order": {"agree": 1, "disagree": 0}}, "r²SCAN+rVV10 against r²SCAN": {"on_each_member's_sign": {"agree": 2, "disagree": 0}, "on_each_pair's_order": {"agree": 1, "disagree": 0}, "mean_difference": 0.24, "mean_absolute_difference_as_percent_of_the_mean_size": 2.0, "mean_absolute_difference_in_changes_between_members_as_percent_of_their_mean_size": 1.6}, "PBEsol against r²SCAN": {"on_each_member's_sign": {"agree": 2, "disagree": 0}, "on_each_pair's_order": {"agree": 1, "disagree": 0}, "mean_difference": -0.53, "mean_absolute_difference_as_percent_of_the_mean_size": 4.4, "mean_absolute_difference_in_changes_between_members_as_percent_of_their_mean_size": 34.1}, "RPBE against r²SCAN": {"on_each_member's_sign": {"agree": 2, "disagree": 0}, "on_each_pair's_order": {"agree": 1, "disagree": 0}, "mean_difference": -2.12, "mean_absolute_difference_as_percent_of_the_mean_size": 17.5, "mean_absolute_difference_in_changes_between_members_as_percent_of_their_mean_size": 25.6}, "HSE06 against r²SCAN": {"on_each_member's_sign": {"agree": 2, "disagree": 0}, "on_each_pair's_order": {"agree": 1, "disagree": 0}, "mean_difference": -0.07, "mean_absolute_difference_as_percent_of_the_mean_size": 1.2, "mean_absolute_difference_in_changes_between_members_as_percent_of_their_mean_size": 23.3}}}]}